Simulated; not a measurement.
{"material": "amorphous SiO₂/largely crystalline HfO₂ with an oxide layer of Pm, at 3.6×10¹⁴ cations/cm²", "family": "thinner and thicker dipole layers between amorphous silica and largely crystalline hafnia", "design": {"dopant": "Pm", "codopant": null, "share": 50, "cations": 4}, "added_cations_1e14_per_cm2": {"Pm": 3.63}, "method": "Learned potentials made this structure. NEP89 quenched the two films, and PET-MAD relaxed them, and then, with every mass set to 25 u, melted the middle of the stack at 5000 K, held it at 3200 K for 4.5 ps, cooled it to 1400 K in 9 ps and then to 100 K, and relaxed it. r²SCAN in our DFT code at 500 eV (PAW, Γ point, dipole correction) then relaxed it for up to 12 steps, towards 0.12 eV/Å. Atoms tagged 0 stayed where the potentials put them, and those tagged 2 moved as one body. The undoped stacks' and crystalline oxides' values were calculated beforehand in our DFT code, with the same PAW files. A threshold shift is the vacuum step of a blank, which is the same stack with a layer of HfO₂, less this stack's. The learned potential is poor for open 4f shells, so it melted La in place of Pm, and only the DFT relaxation tells the two apart. There Pm is trivalent, with its 4f electrons held in the core, so their levels are left out of the gap. The blank's layer has as many cations as this one. What HSE06 adds to the blank is taken from a blank with eight. No cell was tested for whether bonds still join the silica to the hafnia.", "check_against_measurements": "At this dose the method failed its check. With La, Al and Y, mean shifts from the blank were 0.165 V off, where predicting no shift gives 0.166, though the three came out in the measured order. From the stack with no layer, which wasn't the check's zero, they were 0.05 V off. The measured values were interpolated or scaled from other doses, and the other elements and quantities are unchecked at this one. No measured shift was compared for Pm.", "limits": "There is no silicon channel, gate metal or fixed charge, and the layer was put at the interface by hand. The potentials have no explicit long-range electrostatics. PET-MAD's energies favour large dipoles more than r²SCAN's do, so it probably exaggerates differences between layers. The slab's free faces can set its gap. The melt's height is fixed by an assumed volume for each oxide, which the added thickness mostly repeats.", "note": "This is one small glass. Its step scatters from glass to glass by 0.6 to 1.2 V, depending on the layer, so only the mean of many is a prediction. A state's shares are as our DFT code divides it among the atoms, and another division would give other shares.", "caution": "Some of these results are doubtful; see the notes after them.", "zero_of_the_shifts": "The blank only adds HfO₂ to HfO₂, which should shift nothing, yet its vacuum step lies 0.21 ± 0.05 V from that of the stack with no layer, for an unknown cause. So the zero of these shifts is unsure by about that much, and those from the blank were mostly more negative than the measured ones.", "threshold_shift_of_all_cells_V": {"mean": -0.421, "standard_error": 0.082, "cells": 128, "mean_from_the_stack_with_no_layer": -0.207}, "r2SCAN": {"vacuum_step_hafnia_less_silica_eV": -1.348, "slab_gap_eV": 4.357, "highest_filled_state_shares": {"O": 0.95, "Si": 0.02, "Hf": 0.02, "Pm": 0.01}, "lowest_empty_state_shares": {"O": 0.4, "Si": 0.0, "Hf": 0.59, "Pm": 0.0}, "threshold_shift_V": -0.32, "largest_force_left_eV_per_angstrom": 0.099, "dopants": {"Pm": {"effective_coordination_number": 4.66, "oxygen_bond_angstrom": 2.323, "share_of_its_oxygens_on_Si": 0.65, "share_of_its_oxygens_on_Hf": 0.53}}, "Si_O_Si_bridges": 43, "oxygens_on_one_Si": 10, "O_O_bonds": 0}, "structure_from_the_learned_potentials": {"cell_angstrom": [10.5, 10.5, 28.0], "elements": "O O O Si O O Si O O Si Si Si O O Si Si O Si O Si O Si Si Si O O Si O Si O O O Si Si O O Si O O Si O O Si O O O O O O O O O O Si O Si Si O O Si O O O O O O O O Si O O O O O O O Hf Hf Hf Hf Hf Hf O Hf O Hf O O O O Hf O Hf O O O Hf O O Hf O O O O O O Hf Hf O O O O Hf Hf O O O O O O O O O O Hf O O O O O Hf Hf Hf Hf O Hf O Hf O O O O O Hf O Pm Pm O Pm O O O Pm O", "tags": "1001000010000011101111011111001000101000010000101111001100011000011101012112222121111112122211222211221111112121212121112122212122112222121212211111111111", "positions_angstrom": [[0.486, 1.872, 12.359], [1.394, 6.51, 7.504], [8.62, 4.161, 5.247], [0.566, 6.428, 11.126], [8.257, 10.079, 8.786], [5.277, 7.773, 5.718], [3.845, 8.242, 6.286], [9.301, 0.424, 6.685], [5.455, 8.128, 10.313], [4.896, 7.31, 8.997], [1.675, 0.043, 8.872], [8.517, 4.153, 8.374], [9.757, 8.275, 7.418], [2.667, 0.768, 7.835], [8.529, 10.185, 10.388], [7.038, 2.43, 11.118], [5.763, 2.204, 12.086], [6.628, 7.547, 6.572], [4.238, 5.957, 9.69], [2.887, 0.089, 13.67], [4.15, 1.903, 10.026], [8.408, 6.89, 15.313], [4.367, 3.67, 6.289], [6.626, 7.918, 11.449], [10.004, 10.206, 11.051], [9.8, 5.487, 11.639], [8.277, 5.193, 11.218], [0.846, 7.399, 12.359], [2.022, 5.938, 6.121], [6.277, 7.185, 8.139], [7.903, 8.857, 11.04], [3.202, 4.806, 6.155], [3.911, 0.792, 6.824], [8.727, 9.536, 7.336], [6.528, 2.701, 9.597], [3.847, 7.892, 7.89], [0.829, 0.454, 11.673], [3.892, 2.138, 5.866], [4.679, 3.568, 7.879], [0.535, 7.675, 8.224], [0.061, 2.708, 6.415], [7.868, 3.682, 11.734], [7.195, 4.681, 5.917], [7.486, 8.92, 6.504], [1.434, 8.998, 8.468], [0.747, 5.16, 5.404], [1.102, 7.004, 17.037], [3.81, 9.864, 6.044], [0.114, 7.131, 9.705], [7.834, 0.996, 11.124], [6.258, 8.516, 12.893], [3.466, 1.246, 12.612], [7.202, 4.192, 7.455], [10.064, 4.243, 6.066], [7.215, 6.372, 11.603], [3.506, 5.452, 11.121], [5.148, 2.332, 8.807], [7.341, 6.294, 5.856], [0.371, 0.977, 8.671], [4.196, 2.309, 11.606], [1.934, 0.236, 10.467], [2.702, 7.331, 5.532], [9.688, 4.899, 7.517], [8.979, 2.593, 8.491], [5.714, 4.137, 5.439], [4.058, 6.331, 12.324], [1.899, 5.538, 10.83], [8.235, 5.061, 9.627], [9.943, 1.676, 7.539], [3.721, 3.858, 11.592], [5.21, 1.019, 7.82], [1.42, 10.132, 12.991], [9.923, 0.912, 22.753], [2.907, 4.43, 18.988], [2.882, 9.728, 19.035], [1.174, 3.305, 20.738], [2.926, 4.722, 21.219], [1.174, 2.06, 22.325], [8.179, 7.304, 22.329], [10.007, 5.749, 17.425], [6.426, 4.724, 21.218], [8.15, 3.245, 18.686], [2.769, 6.246, 15.188], [8.198, 8.473, 18.636], [1.159, 9.651, 17.008], [2.893, 0.531, 17.291], [6.372, 9.705, 19.04], [8.185, 8.554, 20.746], [8.177, 4.568, 17.195], [1.175, 5.833, 20.938], [9.926, 9.969, 21.232], [1.177, 8.554, 20.745], [1.202, 3.113, 18.574], [9.905, 7.198, 18.898], [9.929, 8.601, 22.708], [2.925, 8.603, 22.701], [8.175, 2.058, 22.323], [2.923, 3.355, 22.694], [6.491, 7.194, 18.745], [6.385, 5.752, 17.323], [9.924, 3.354, 22.699], [4.674, 0.584, 20.935], [4.562, 1.695, 17.029], [8.176, 9.97, 17.198], [9.976, 9.731, 19.057], [6.526, 0.405, 15.22], [4.668, 8.314, 18.595], [2.926, 5.814, 17.156], [4.677, 5.837, 20.93], [4.737, 6.993, 16.933], [6.422, 3.354, 22.689], [4.55, 9.652, 17.074], [2.923, 9.971, 21.228], [6.191, 0.38, 17.139], [2.93, 6.16, 22.747], [6.366, 4.465, 19.082], [8.177, 0.581, 20.939], [10.001, 4.447, 19.093], [2.549, 0.925, 15.032], [9.708, 0.951, 15.25], [2.924, 0.914, 22.75], [8.347, 7.188, 16.967], [1.173, 0.582, 20.94], [4.672, 3.31, 20.735], [6.424, 9.972, 21.227], [4.707, 4.505, 17.075], [6.426, 6.16, 22.746], [6.635, 1.997, 18.349], [8.181, 3.305, 20.737], [8.177, 5.834, 20.935], [10.025, 0.404, 17.202], [4.64, 3.103, 18.538], [4.673, 2.06, 22.319], [4.678, 7.307, 22.325], [9.926, 6.159, 22.751], [9.926, 4.72, 21.223], [9.698, 1.978, 18.434], [1.177, 7.306, 22.33], [6.906, 6.246, 15.218], [6.428, 8.602, 22.699], [2.94, 7.181, 18.733], [4.676, 8.559, 20.743], [6.422, 0.914, 22.748], [1.179, 8.336, 18.624], [1.191, 1.755, 16.991], [4.765, 7.216, 14.256], [0.747, 2.407, 14.593], [3.488, 9.165, 14.059], [7.91, 10.199, 13.796], [9.723, 5.914, 15.289], [1.157, 4.434, 17.02], [8.849, 8.22, 14.522], [1.092, 7.749, 14.496], [2.888, 1.92, 18.827]]}, "structure_after_r2SCAN": {"cell_angstrom": [10.5, 10.5, 28.0], "elements": "O O O Si O O Si O O Si Si Si O O Si Si O Si O Si O Si Si Si O O Si O Si O O O Si Si O O Si O O Si O O Si O O O O O O O O O O Si O Si Si O O Si O O O O O O O O Si O O O O O O O Hf Hf Hf Hf Hf Hf O Hf O Hf O O O O Hf O Hf O O O Hf O O Hf O O O O O O Hf Hf O O O O Hf Hf O O O O O O O O O O Hf O O O O O Hf Hf Hf Hf O Hf O Hf O O O O O Hf O Pm Pm O Pm O O O Pm O", "tags": "1001000010000011101111011111001000101000010000101111001100011000011101012112222121111112122211222211221111112121212121112122212122112222121212211111111111", "positions_angstrom": [[0.462, 2.069, 12.067], [1.394, 6.51, 7.504], [8.62, 4.161, 5.247], [0.524, 6.485, 11.094], [8.257, 10.079, 8.786], [5.277, 7.773, 5.718], [3.845, 8.242, 6.286], [9.301, 0.424, 6.685], [5.406, 8.186, 10.272], [4.896, 7.31, 8.997], [1.675, 0.043, 8.872], [8.517, 4.153, 8.374], [9.757, 8.275, 7.418], [2.667, 0.768, 7.835], [8.47, 10.251, 10.373], [6.997, 2.524, 11.113], [5.719, 2.265, 12.064], [6.628, 7.547, 6.572], [4.222, 5.954, 9.636], [2.669, 0.306, 13.564], [4.136, 1.918, 9.998], [8.045, 7.291, 14.919], [4.367, 3.67, 6.289], [6.537, 8.009, 11.441], [9.953, 10.286, 10.96], [9.766, 5.543, 11.638], [8.238, 5.287, 11.202], [0.781, 7.563, 12.217], [2.022, 5.938, 6.121], [6.277, 7.185, 8.139], [7.802, 8.991, 11.089], [3.202, 4.806, 6.155], [3.911, 0.792, 6.824], [8.727, 9.536, 7.336], [6.523, 2.739, 9.582], [3.847, 7.892, 7.89], [0.742, 0.584, 11.537], [3.892, 2.138, 5.866], [4.679, 3.568, 7.879], [0.535, 7.675, 8.224], [0.061, 2.708, 6.415], [7.796, 3.785, 11.746], [7.195, 4.681, 5.917], [7.486, 8.92, 6.504], [1.434, 8.998, 8.468], [0.747, 5.16, 5.404], [0.701, 7.385, 16.645], [3.81, 9.864, 6.044], [0.045, 7.113, 9.659], [7.797, 1.082, 11.14], [6.036, 8.678, 12.81], [3.392, 1.307, 12.493], [7.202, 4.192, 7.455], [10.064, 4.243, 6.066], [7.195, 6.491, 11.566], [3.463, 5.492, 11.054], [5.148, 2.332, 8.807], [7.341, 6.294, 5.856], [0.371, 0.977, 8.671], [4.157, 2.374, 11.556], [1.929, 0.242, 10.454], [2.702, 7.331, 5.532], [9.688, 4.899, 7.517], [8.979, 2.593, 8.491], [5.714, 4.137, 5.439], [4.047, 6.399, 12.205], [1.848, 5.578, 10.817], [8.217, 5.073, 9.619], [9.943, 1.676, 7.539], [3.688, 3.912, 11.518], [5.21, 1.019, 7.82], [1.201, 10.318, 12.923], [9.495, 1.335, 22.316], [2.481, 4.848, 18.556], [2.428, 10.136, 18.629], [0.746, 3.728, 20.3], [2.499, 5.145, 20.781], [0.746, 2.482, 21.888], [7.752, 7.727, 21.891], [9.599, 6.14, 17.015], [5.998, 5.146, 20.781], [7.731, 3.647, 18.256], [2.377, 6.598, 14.822], [7.785, 8.882, 18.207], [0.729, 10.018, 16.548], [2.484, 0.929, 16.936], [5.965, 10.115, 18.62], [7.757, 8.976, 20.309], [7.769, 4.971, 16.774], [0.748, 6.256, 20.501], [9.499, 10.391, 20.794], [0.75, 8.977, 20.308], [0.768, 3.511, 18.147], [9.492, 7.603, 18.489], [9.502, 9.024, 22.27], [2.497, 9.025, 22.264], [7.747, 2.48, 21.886], [2.496, 3.778, 22.256], [6.09, 7.602, 18.334], [5.997, 6.151, 16.921], [9.496, 3.776, 22.261], [4.247, 1.007, 20.497], [4.135, 2.098, 16.654], [7.753, 10.363, 16.761], [9.565, 10.147, 18.617], [6.057, 0.774, 14.842], [4.27, 8.708, 18.18], [2.525, 6.194, 16.769], [4.249, 6.26, 20.493], [4.348, 7.384, 16.524], [5.995, 3.777, 22.252], [4.13, 10.061, 16.705], [2.496, 10.394, 20.79], [5.76, 0.789, 16.738], [2.502, 6.583, 22.309], [5.949, 4.887, 18.655], [7.75, 1.003, 20.502], [9.581, 4.849, 18.668], [2.252, 1.289, 14.783], [9.3, 1.281, 14.794], [2.497, 1.337, 22.312], [7.947, 7.582, 16.569], [0.745, 1.005, 20.503], [4.245, 3.733, 20.298], [5.997, 10.394, 20.79], [4.309, 4.902, 16.646], [5.999, 6.583, 22.308], [6.215, 2.424, 17.919], [7.753, 3.728, 20.3], [7.75, 6.256, 20.497], [9.599, 0.782, 16.765], [4.227, 3.516, 18.114], [4.246, 2.483, 21.882], [4.25, 7.729, 21.888], [9.498, 6.581, 22.314], [9.499, 5.143, 20.786], [9.254, 2.382, 17.964], [0.749, 7.728, 21.892], [6.538, 6.654, 14.823], [6.0, 9.025, 22.261], [2.535, 7.6, 18.313], [4.248, 8.982, 20.305], [5.995, 1.336, 22.31], [0.76, 8.74, 18.202], [0.76, 2.125, 16.59], [4.412, 7.496, 14.04], [0.444, 2.658, 14.245], [3.193, 9.39, 14.04], [7.526, 10.502, 13.541], [9.347, 6.307, 14.905], [0.74, 4.81, 16.59], [8.585, 8.631, 14.207], [0.753, 8.129, 14.294], [2.456, 2.347, 18.434]]}, "notes_on_the_results": {"known_limit": "Where our DFT code holds a lanthanide's 4f shell in the core, it uses pslibrary's PAW files with an added f projector. That projector was set by agreement with VASP, so a repeat in VASP isn't wholly independent. "}, "run_times": ["melt and quench of 2 cells with the learned potential PET-MAD, 64 runs (154 atoms): 2,827 to 5,290 s each on 4 vCPUs (AMD EPYC).", "r²SCAN relaxation in our DFT code, 128 runs (154 atoms): 116 to 854 s each on 16 vCPUs (AMD EPYC, Intel Xeon).", "HSE06 single point in our DFT code, 4 runs (154 atoms): 492 to 603 s each on 16 vCPUs (AMD EPYC)."]}